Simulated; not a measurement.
{"formula": "AlAsO4", "space_group": "P3_121", "property": "band gap's change with temperature", "method": {"name": "the non-adiabatic theory of Allen, Heine and Cardona, with r²SCAN's electrons and harmonic phonons from displaced atoms in a supercell", "program": "VASP 6.6.1, with our DFT code for the Born charges and the electronic permittivity; UPET 0.3.1 for the learned potentials; phonopy 4.13.0 to test the phonons; and our own scripts for the force constants, the longest polar waves and Fröhlich's estimate", "known_error": "In our tests on tetrahedral group IV, III–V and II–VI semiconductors, 12 slopes near 300 K were typically 12% off measurement, mostly too gentle, and 15 zero-point shifts 40% off (most against the values in Miglio et al., arXiv:2011.12765), mostly too large in size, but other crystals may err far more: in LiH the method missed nearly all of the gap's measured fall from 0 to 300 K."}, "notes": ["Each shift, and each change of the cell, is from the static crystal, whose atoms are at rest. A band edge's shift is positive upward in energy. The edges' wave vectors are the ground state's, and a real or warm crystal may order its valleys otherwise. Excitons, spin–orbit coupling and the phonons' anharmonicity are left out.", "The phonons were calculated in one supercell, of 54 atoms and with one wave vector for its electrons, and interpolated to a mesh of 18×18×8, with a correction for longer polar waves.", "A broadening of the levels by 20 meV leaves the polar phonons' part of the slope unsure by about 20%, and usually too steep.", "The interpolation has the atoms' dipoles but not their quadrupoles, which overstates the piezoelectric coupling to sound, and can steepen the gap's fall by a few hundredths of a meV/K.", "Fröhlich's binding, αħω, is what the field of the polar phonons alone would give a carrier at its band edge, and is only for comparison. Its mass is the square of the mean of √m over directions and over the edge's bands, a polar phonon's energy from the edge.", "The remaining notes are on the crystal's structure and ground state.", "The gap in r²SCAN is typically 20 to 30% too narrow, by our tests."], "caution": "Some of these results are doubtful; see the notes after them.", "values": {"slope_at_300_K_meV_per_K": null, "zero_point_shift_meV": null, "shift_at_300_K_meV": null, "change_from_0_to_300_K_meV": null, "band_gap_at_300_K_in_r²SCAN_eV": null, "by_vibrations_at_a_fixed_lattice": {"slope_at_300_K_meV_per_K": -1.14, "zero_point_shift_meV": -696, "shift_at_300_K_meV": -908}, "valence_edge_at_a_fixed_lattice": {"at": "K", "slope_at_300_K_meV_per_K": 0.6, "zero_point_shift_meV": 436, "shift_at_300_K_meV": 548}, "conduction_edge_at_a_fixed_lattice": {"at": "Γ", "slope_at_300_K_meV_per_K": -0.54, "zero_point_shift_meV": -259, "shift_at_300_K_meV": -360}, "frohlich_coupling": {"hole": 7.5, "electron": 1.8}, "frohlich_binding_meV": {"hole": 574, "electron": 142}, "frohlich_mass_m_e": {"hole": 8.4, "electron": 0.51}, "mean_electronic_permittivity": 2.6, "mean_static_permittivity": 4.9, "mean_polar_phonon_meV": 77, "mean_phonon_meV": 58, "rms_displacement_along_one_axis_pm": {"O": {"0 K": 6.3, "300 K": 11.6}, "Al": {"0 K": 4.6, "300 K": 8.6}, "As": {"0 K": 3.8, "300 K": 8.4}}}, "structure": {"cell": {"a": 5.039, "c": 11.272}, "sites": [["Al", "3a", 0.458, 0, "1/3"], ["As", "3b", 0.456, 0, "5/6"], ["O", "6c", 0.1094, 0.7024, 0.2807], ["O", "6c", 0.1185, 0.7143, 0.7864]], "relaxed_in": "r²SCAN", "starting_structure": "a measured one from the Crystallography Open Database"}, "ground_state": {"method": "r²SCAN", "program": "our DFT code", "energy_above_hull_meV_per_atom": 0, "band_gap_eV": 5.02, "magnetic_order": "none"}, "notes_on_the_results": {"notes": ["Relaxed again for the vibrations, in the same cell, the atoms move by up to 0.01 Å.", "The crystal distorts, or has imaginary modes at rest or under a slight strain, in the learned potential PET-OMAD, which relaxes the structure in place of DFT.", "The thermal expansion is left out, since in the learned potential PET-MAD, which relaxes the structure in place of DFT, the crystal's phonons, averaged over its pulls and pushes, have an imaginary mode of 46i cm⁻¹.", "It may be unstable, or turn so under a slight strain, but a potential can also invent such a mode.", "Without the expansion there are no totals, and the values at a fixed lattice aren't those of a real crystal.", "Halving that mesh moves the shifts at 0 and 300 K by 8 and 0 meV, and the slope by 0.03 meV/K.", "Another valley lies close to the valence edge, and may shift differently.", "A hole couples so strongly that it may well trap itself, which this theory leaves out.", "In VASP's runs for the vibrations, the gap between the wave vectors of the ground state's edges is 4.93 eV before any shift."]}, "run_times": {"this_property": ["Our DFT code, r²SCAN single point (18 atoms, 50 k-points): 9 s on 4 vCPUs (AMD EPYC).", "Our DFT code, r²SCAN DFPT permittivity and Born charges with their ground state (18 atoms, 50 k-points, further k-points of its own for the field's response): 10 s on 16 vCPUs (AMD EPYC).", "The learned potential PET-OMAD, relaxation, and quasi-harmonic phonons in supercells (18-atom unit cell): 2.2 min on 4 vCPUs (AMD EPYC).", "The learned potential PET-MAD, relaxation, and quasi-harmonic phonons in supercells (18-atom unit cell): 3.4 min on 4 vCPUs (Intel Xeon).", "Our DFT code, r²SCAN single point with band energies, 2 runs (18 atoms, 50 k-points): 10 s (bands at 14 k-points) and 13 s (bands at 18 k-points) on 4 vCPUs (AMD EPYC)."]}}